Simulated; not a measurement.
{"formula": "BaSr2GaO4F", "space_group": "I4/mcm", "property": "lattice thermal conductivity", "of": {"temperature_K": 600}, "method": {"name": "the phonons' Boltzmann equation with three-phonon, four-phonon and isotope scattering, and wave-like tunnelling between branches, on forces from r²SCAN", "program": "The DFT code, phono3py 4.13 and FourPhonon 1.3, with our own scripts for the force constants", "known_error": "In our test of r²SCAN near 300 K on 7 crystals with such strongly damped phonons, it was typically a factor of 1.4 from the measured value, and mostly too low."}, "notes": ["Ba and Sr are ordered here on sites with like surroundings, over which a real sample may mix them at random. The conductivity is the ordered model's. Scattering by disorder is left out, so the disordered alloy's may be several times lower, above all where it mixes unlike masses.", "The conductivity is a mean over directions, for the perfect lattice as it is at 0 K, whether or not that survives to this temperature.", "The force constants were fitted to the forces in 66 randomly displaced supercells, with Born charges found by perturbation theory with r²SCAN.", "The strongest bonds set the cubic forces' share, which says little of a loosely held atom.", "The carriers' medians are weighted by the heat that each mode carries, and that of the free path needn't be the product of the other two. These medians follow whichever modes still carry the heat, so more scattering can raise them.", "Branches are counted from the lowest at each wavevector.", "The phonons' mesh has 490 wavevectors, and a listed mode's share of the heat is that of all its equivalent wavevectors together. The modes nearest Γ also stand for the longer waves that the mesh misses, so their shares, and those of the lowest frequencies, depend on the mesh.", "Tunnelling between branches is in the conductivity, and is left out of the shares of the heat and of the medians.", "The grains' walls are taken to scatter every phonon. The values by axis within one grain have the bulk crystal's tunnelling.", "Wavevectors q are in the reciprocal axes of the conventional cell.", "The remaining notes are on the crystal's structure and ground state.", "The gap in r²SCAN is typically 20 to 30% too narrow, by our tests."], "caution": "Some of these results are doubtful; see the notes after them.", "values": {"conductivity_W_per_m_K": 1.6, "conductivity_by_axis_W_per_m_K": {"a": 1.6, "b": 1.6, "c": 1.7}, "isotopically_pure_conductivity_W_per_m_K": 1.6, "conductivity_in_100_nm_grains_W_per_m_K": 1.4, "conductivity_by_axis_within_one_100_nm_grain_W_per_m_K": {"a": 1.4, "b": 1.4, "c": 1.5}, "frequency_below_which_heat_is_carried_in_100_nm_grains_cm-1": {"50%": 66, "90%": 271}, "percent_of_heat_by_the_lowest_three_branches_in_100_nm_grains": 59, "lattice_thermal_diffusivity_mm2_per_s": 0.61, "isochoric_heat_capacity_MJ_per_m3_K": 2.62, "heat_carriers": {"median_free_path_nm": 7.1, "median_speed_km_per_s": 2.7, "median_lifetime_ps": 2.6, "percent_of_heat_capacity_that_carries_half_the_heat": 0.76}, "frequency_below_which_heat_is_carried_cm-1": {"50%": 57, "90%": 245}, "percent_of_heat_by_frequency_cm-1": {"0 to 50": 44, "50 to 100": 23, "100 to 150": 14, "150 to 200": 6, "200 to 250": 3, "250 to 300": 2, "300 to 350": 3, "over 350": 5}, "percent_of_heat_by_branch": {"1": 23, "2": 20, "3": 21, "4": 1, "5": 1, "6": 1, "7 to 54": 33}, "modes_that_carry_the_most_heat": [{"branch": 3, "at": "q = (1/7, 0, 0)", "equivalent_wavevectors": 4, "frequency_cm-1": 36, "speed_km_per_s": 5.1, "lifetime_ps": 8.6, "percent_of_heat": 4.9}, {"branch": 3, "at": "q = (0, 0, 1/5)", "equivalent_wavevectors": 2, "frequency_cm-1": 34, "speed_km_per_s": 5.7, "lifetime_ps": 17, "percent_of_heat": 4.8}, {"branch": 1, "at": "q = (1/7, 0, 1/5)", "equivalent_wavevectors": 8, "frequency_cm-1": 28, "speed_km_per_s": 3.0, "lifetime_ps": 13, "percent_of_heat": 4.0}, {"branch": 3, "at": "q = (1/7, 0, 1/5)", "equivalent_wavevectors": 8, "frequency_cm-1": 50, "speed_km_per_s": 5.2, "lifetime_ps": 3.9, "percent_of_heat": 3.7}, {"branch": 1, "at": "q = (1/7, 0, 0)", "equivalent_wavevectors": 4, "frequency_cm-1": 21, "speed_km_per_s": 3.0, "lifetime_ps": 17, "percent_of_heat": 3.4}, {"branch": 2, "at": "q = (1/7, 0, 1/5)", "equivalent_wavevectors": 8, "frequency_cm-1": 29, "speed_km_per_s": 3.0, "lifetime_ps": 9.7, "percent_of_heat": 3.2}, {"branch": 2, "at": "q = (1/7, 0, 0)", "equivalent_wavevectors": 4, "frequency_cm-1": 23, "speed_km_per_s": 3.2, "lifetime_ps": 11, "percent_of_heat": 2.5}, {"branch": 2, "at": "q = (1/7, 1/7, 1/5)", "equivalent_wavevectors": 8, "frequency_cm-1": 36, "speed_km_per_s": 2.9, "lifetime_ps": 7.2, "percent_of_heat": 2.0}], "heat_capacity_weighted_anharmonic_linewidth_percent_of_frequency": 5.8, "cubic_forces_at_classical_thermal_displacements_percent_of_harmonic": 24, "four_phonon_percent_of_heat_carrying_phonons_scattering": 15, "tunnelling_percent_of_conductivity": 31}, "structure": {"cell": {"a": 6.904, "c": 11.427}, "sites": [["Ba", "4a", 0, 0, 0.25], ["Sr", "8h", 0.1676, 0.6676, 0], ["Ga", "4b", 0, 0.5, 0.25], ["O", "16l", 0.1432, 0.6432, 0.3577], ["F", "4c", 0, 0, 0]], "relaxed_in": "r²SCAN", "starting_structure": "a calculated one from the Materials Cloud three-dimensional crystals database, as copied in the data set Massive Atomic Diversity"}, "ground_state": {"method": "r²SCAN", "program": "dft", "energy_above_hull_meV_per_atom": 0, "magnetic_order": "none"}, "notes_on_the_results": {"notes": ["The conductivity would be 14% higher without four-phonon scattering, and unchanged in the relaxation-time approximation.", "Our own correction for the longest sound waves, which phono3py's mesh samples poorly, gives 10% of the conductivity.", "Tunnelling isn't calculated again for the mean values without four-phonon scattering, with one isotope of each element and in grains, but is held at 0.50 W/(m K).", "By the fitted force constants, the lowest optical mode at Γ is 78 cm⁻¹, moving the atoms mostly perpendicular to c, with 87% of its kinetic energy on Ba; and the lowest mode of the waves that double the cell, at q = (1/2, 0, 1/2), is 70 cm⁻¹, moving the atoms mostly perpendicular to c, with 65% of its kinetic energy on Ba and 19% on Sr.", "At 600 K its phonons are strongly damped. Heat then also shifts their frequencies, which is left out, and can change the value by a third or more.", "A separate calculation of its harmonic spectrum, by frozen waves, found no imaginary mode at its own wavevectors."]}, "run_times": {"this_property": ["Drawing of randomly displaced supercells: 2 s on 4 vCPUs (AMD EPYC).", "r²SCAN single point, 48 runs: from 7 s (90 atoms, 2 k-points) to 31 s (90 atoms, 9 k-points) on 16 vCPUs (AMD EPYC), summing to 11 min.", "r²SCAN single point, 22 runs: from 19 s to 30 s (both of those: 54 atoms, 4 k-points) on 4 vCPUs (AMD EPYC), summing to 8.3 min.", "r²SCAN DFPT permittivity and Born charges with their ground state (18 atoms, 32 k-points, further k-points of its own for the field's response): 11 s on 16 vCPUs (AMD EPYC).", "phono3py and FourPhonon, phonon Boltzmann transport with three-phonon scattering and randomly sampled four-phonon processes, after a fit of force constants to given forces (18 atoms, 490 three-phonon q-points): 3.5 min on 16 vCPUs (AMD EPYC).", "Together these used 4.4 vCPU-hours."]}}